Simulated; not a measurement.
{"step": "Co(CO)3(NO)* → Co(CO)3* + NO*", "covered_by": "C2H5*, 3 in the cell, or 3.3 a nm²", "face": "CoAl(110)", "about": "Part of a network of reactions for the thermal atomic layer deposition of CoAl on itself. The slab was cut from the crystal at rev-vdW-DF2's lattice (a = 2.839 Å), and is 6.2 Å thick, with its lowest 50% of atoms held and Al and Co outermost. It's the face that NiAl and RhAl have lowest in rev-vdW-DF2, and its surface energy is 5% above that of CoAl's own lowest, (210), at the middle of the film's range of chemical potentials. In rev-vdW-DF2's tests of this slab with Cl, CO and an adatom, a finer k-mesh than the energies' moved an energy of adsorption by up to 0.02 eV (0.8%), a wider cell (where the site was the same) by 0.006 eV (0.3%), and more held layers by 0.04 eV (1.9%), where the percentages are of those energies' mean size. The clean slab has no moment in rev-vdW-DF2, but r²SCAN+rVV10 has a magnetic state that is 41 meV an atom lower, which isn't used.", "method": "Plane-wave PAW DFT in our DFT code. rev-vdW-DF2 made the structures and vibrations, from starts that learned potentials proposed, and r²SCAN+rVV10, optB88-vdW and RPBE are single points on those structures. optB88-vdW is close kin to rev-vdW-DF2, so their agreement shows little. RPBE has no dispersion, so it binds large fragments too weakly, to the slab and to each other. A star marks what is adsorbed. Energies are electronic, with no zero-point energy unless they say so. PET-MAD ran with D3 dispersion. The slab is Al32Co32, with its lowest 32 atoms held, in a cell of 0.91 nm² by 22.5 Å, with a dipole correction. Its k-mesh is 2×2 shifted for structures and 3×3 shifted for energies, which are extrapolated from a Gaussian smearing of 0.2 eV. Each energy had a search for lower electronic states. rev-vdW-DF2's also tested for a magnet, and the other methods have spin only where it found one. In a bond or a structure the slab's atoms are marked (s) and the layer's (l), and z is from the slab's highest atom under the layer alone. Atoms count as bonded within 1.22 times the sum of their covalent radii plus 0.1 Å, and hollows of different stacking aren't told apart. Wavenumbers are with the slab held still, so by the reduced mass the stretch of a bond to one of its atoms is too low, by up to about half where that atom is much the lighter. The layer is held still too, so the stretch of a heavy atom's bond to one of its light atoms can be several times too low. The layer's copies are spectators, and whatever the equation names is added to them. Every structure has that same count, which stay whole on the slab but are arranged anew, and its energy is taken against the layer alone, as its own search arranged it, which needn't be the lowest way. What is added can squeeze the spectators into the rest of a small cell, which can cost more than on a wide face at this coverage. Only a metal atom that is added, bare or in a complex, may bond to spectators, and not if one of its ligands is their like. Any other bond to one counts as another species, and so as another step. Whether such a layer would form, or last at a process's temperature, isn't tested here. Each reactant and product is at its lowest found, in a cell of its own with the whole layer. But Co(CO)3(NO)* was sought by landing the free molecule, so a lower form may lie behind a barrier. A path may pass through such a form, and the values still count from the given one.", "the_layer_alone_in_rev-vdW-DF2": {"copies_by_their_bonds": {"C to 1 Al and 2 Co; H to 1 Co": 2, "C to 1 Al and 2 Co": 1}}, "search": "The learned potential PET-MAD began 18 scans and 40 guesses with the bonds half made, tried tops in 112 further arrangements of the spectators, and refined the lowest. DFT tried 4 of its lowest paths, and a lower one may exist. Moves between sites, of the spectators too, are taken to be faster than the step.", "known_errors": ["Against 15 barriers of small molecules on Ru, Rh, Ir and NiAl, derived from measurements (three are those of functionals that match molecular beams, one of them RPBE), the mean absolute error was 0.41 eV (46% of the mean size) in rev-vdW-DF2, 0.50 (55%) in r²SCAN+rVV10, 0.35 (39%) in optB88-vdW and 0.16 (18%) in RPBE. On average rev-vdW-DF2 put the 7 from the gas 0.56 eV (77%) too low, the 5 splittings on the surface 0.29 eV (31%) too low and the 3 recombinations 0.28 eV (22%) too high. In rev-vdW-DF2, 29 differences between them of over 0.2 eV (0.87 on average) were 58% off, and 86% had the right sign. So rev-vdW-DF2 missed our pass mark (0.2 eV and 25%, with differences under 50% off and 85% right in sign). RPBE met it. Trends between faces are barely tested. No measured case had a halogen, a precursor or a large ligand, or was on Mo or a silicide.", "In all 26 whole reactions that were checked against tabulated enthalpies (of metal halides, carbonyls and RuO₄), all four methods put the way from the gaseous precursor to the film too far uphill, by a mean 1.6 to 1.9 eV a molecule (47% to 57% of the mean size). Their spread doesn't show this error, and how it's shared among the steps is unknown.", "That check is of clean faces. Among spectators only two values were checked, water's binding among O on Ru and CO's barrier to burning among O on Rh (with 0.44 of a layer, against the measured 0.5), and the mean absolute error was 0.18 eV (20% of the mean size) in rev-vdW-DF2, 0.33 (37%) in r²SCAN+rVV10, 0.18 (21%) in optB88-vdW and 0.27 (30%) in RPBE. These are too few for a pass.", "A lower arrangement may exist. A fragment that is no step's reactant has seldom had such a start.", "Of 161 random states and tops on covered faces, a search twice as long from another seed found one lower by over 0.1 eV for 29 (18%), by 1.12 eV at most, and only a higher one for 25. It found one for 1 of the 2 that had none.", "In 14 random cases with no spin in the narrower cells, VASP's r²SCAN+rVV10 gave the saddles' heights over their two ends within 0.008 eV of this program's on average (1.0% of their mean size), and 0.04 eV at worst."], "outcome": "The top is a saddle that was converged on DFT's forces, with a negative curvature along its mode. DFT relaxations from its two sides gave the structures before and after it. Those could stop at 0.05 eV/Å, so either may be a shelf and no true minimum.", "top_above_the_reactants_eV": {"covered": {"r²SCAN+rVV10": 1.14, "optB88-vdW": 0.94, "RPBE": 0.65}}, "top_above_the_free_molecule_eV": {"covered": {"r²SCAN+rVV10": -2.56, "optB88-vdW": -2.35, "RPBE": -0.39, "signs": "agree"}, "clean": {"rev-vdW-DF2": -2.73, "r²SCAN+rVV10": -3.12, "optB88-vdW": -2.73, "RPBE": -1.03}}, "rise_of_the_top_from_the_clean_face_eV": {"r²SCAN+rVV10": 0.55, "optB88-vdW": 0.39, "RPBE": 0.65, "signs": "agree"}, "entrance": "PET-MAD pressed the molecule through the layer onto the slab and lifted it off in several ways, and DFT relaxed only the highest point of the lowest one or two, with the height of its centre held and springs that keep its bonds from stretching far, which can raise it. A point whose layer then moved by over 0.8 Å is passed over, so the easiest way in may be lower. It lay 4.9 Å from the slab, and at -0.25 eV against the free molecule in rev-vdW-DF2. So no clear barrier over the gas was seen, but the potential may hide one further in.", "rates": {"about": "By transition-state theory, at kT/h over the highest in free energy of the top and the two sides, with no tunnelling, diffusion or count of equivalent paths. Where two fragments meet, a constant is per site, and is to be multiplied by both coverages. The adsorbate's atoms vibrate harmonically on a rigid slab, with imaginary modes and those under 50 cm⁻¹ raised to that, which understates the entropy of what is loosely bound. They leave out the layer's own vibrations and the entropy of its arrangements. The products apart have no energy here, so no rise to them is counted.", "°C": [200, 300, 400], "forward": {"rev-vdW-DF2_zero_point_change_to_the_top_eV": -0.01, "rev-vdW-DF2_prefactor_over_the_top_at_300_°C_per_s": "2.1e+13", "log10_rate_constant_per_s": {"rev-vdW-DF2": [4.9, 6.5, 7.5], "r²SCAN+rVV10": [1.3, 3.4, 4.9], "optB88-vdW": [3.4, 5.2, 6.5], "RPBE": [6.5, 7.8, 8.6], "range": [5.2, 4.4, 3.7], "range_without_RPBE": [3.6, 3.1, 2.6]}}, "from_the_gas": {"about": "Of an ideal gas that is trapped at every collision, and then either leaves or takes this step, on 15 sites a nm². It assumes a free way to where the path begins, which may be a ready hole in the layer, so the real chance may be orders of magnitude lower.", "collisions_per_site_and_s_at_10_Pa": [6100.0, 5600.0, 5100.0], "log10_chance_per_collision_if_the_way_in_is_free": {"rev-vdW-DF2": [0.0, 0.0, 0.0], "r²SCAN+rVV10": [0.0, 0.0, 0.0], "optB88-vdW": [0.0, 0.0, 0.0], "RPBE": [-2.4, -3.0, -3.4], "range": [2.4, 3.0, 3.4], "range_without_RPBE": [0.0, 0.0, 0.0]}}}, "in_rev-vdW-DF2": {"apart": {"Co(CO)3(NO)*": "Co to 1 Al and 2 Co; C to 1 Co; N to 2 Al and 1 Co; O to 1 Al and 1 Co"}, "along_the_path": {"before": {"eV_against_the_top_on_the_structures_mesh": -0.51, "parting_Co1–N8_Å": 1.85, "bonded": "Co to 2 Al and 2 Co; C to 1 Co; N to 1 Co"}, "top": {"eV_against_the_top_on_the_structures_mesh": 0.0, "parting_Co1–N8_Å": 2.48, "bonded": "Co to 2 Al and 2 Co; C to 1 Co; N to 1 Co"}, "after": {"eV_against_the_top_on_the_structures_mesh": -0.5, "parting_Co1–N8_Å": 2.92, "bonded": "Co to 2 Al and 2 Co; C to 1 Co; N to 1 Al and 2 Co"}}, "at_the_top": {"bonds_to_the_slab_Å": {"Co1–Co(s)": [2.45, 2.51], "Co1–Al(s)": [2.66, 2.68], "C4–Co(s)": [1.87], "N8–Co(s)": [1.68]}, "own_bonds_Å": {"Co1–C2": 1.76, "C2–O3": 1.16, "Co1–C4": 1.86, "C4–O5": 1.2, "Co1–C6": 1.77, "C6–O7": 1.16, "N8–O9": 1.19}, "bader_charge_e": -1.47, "bader_charges_e": {"Co1": 0.17, "C2": 0.84, "O3": -1.13, "C4": 0.66, "O5": -1.14, "C6": 0.83, "O7": -1.13, "N8": -0.17, "O9": -0.41}, "work_function_eV": {"the_layer_alone": 3.85, "with_it": 4.91}, "moment_of_the_cell_μB": 0.03, "wavenumbers_cm-1": "264i 54 69 76 91 94 103 107 142 167 250 269 345 371 381 398 451 455 487 501 509 519 558 1611 1714 1929 1960", "to_the_nearest_spectators_Å": ["O5–H(l) 2.20", "O5–H(l) 2.48", "C4–H(l) 2.71"], "structure_Å": "Co1 0.00 0.00 1.89; C2 1.26 -0.61 2.97; O3 2.01 -0.98 3.77; C4 -1.05 -1.53 1.85; O5 -1.49 -2.21 2.72; C6 -1.03 0.98 2.94; O7 -1.65 1.58 3.72; N8 1.41 2.02 1.55; O9 1.65 2.40 2.66; Al(s) 1.65 -1.14 0.11; Al(s) -1.58 1.18 0.10; Co(s) -0.93 -1.26 0.00; Co(s) 1.00 1.39 0.05; H(l) -2.72 -3.65 1.60; H(l) -3.80 -1.60 2.06; H(l) 0.44 -3.79 1.97"}}, "notes": ["The clean face's top is no saddle."], "doubts": ["Some of these results are doubtful; see the notes after them."], "notes_on_the_results": {"doubts": ["Co(CO)3(NO)* has a moment, but r²SCAN+rVV10 would make the whole slab a magnet. So that method ran without spin, and its energy includes rev-vdW-DF2's change with spin, of -0.00 eV.", "The top has a moment, but r²SCAN+rVV10 would make the whole slab a magnet. So that method ran without spin, and its energy includes rev-vdW-DF2's change with spin, of -0.00 eV.", "The top had the program's warning on its electronic state: unconfirmed state.", "The clean face's top had the program's warning on its electronic state: unconfirmed nonmagnetic state."]}, "run_times": ["a search for a fragment's layers with the learned potential PET-MAD (134 atoms): 3,899 s on 16 vCPUs (AMD EPYC).", "anneals by molecular dynamics, and relaxations with a learned potential, and not DFT (85 atoms): 117 s on one shared H100.", "relaxations with a learned potential, and not DFT (85 atoms): 2 s on one shared H100.", "rev-vdW-DF2 relaxation of a slab in our DFT code, 5 runs (85 atoms): 70 to 144 s each on 16 vCPUs (AMD EPYC, Intel Xeon).", "rev-vdW-DF2 single point on a slab in our DFT code, with a search for lower electronic states, 5 runs (85 to 94 atoms): 15 to 2,310 s each on 16 vCPUs (AMD EPYC, Intel Xeon).", "a search for a fragment's poses with the learned potential PET-MAD (73 atoms): 1,857 s on 16 vCPUs (AMD EPYC).", "a search for a step's saddles with the learned potential PET-MAD, 2 runs (73 to 94 atoms): 1,365 to 1,372 s each on 16 vCPUs (AMD EPYC).", "a search for a fragment's poses among spectators with the learned potential PET-MAD (94 atoms): 726 s on 16 vCPUs (AMD EPYC).", "rev-vdW-DF2 search for a saddle and its ends in our DFT code, with the learned potential PET-MAD choosing the steps (94 atoms): 4,090 s on 16 vCPUs (Intel Xeon).", "r²SCAN+rVV10 single point on a slab in our DFT code, with a search for lower electronic states, 2 runs (85 to 94 atoms): 91 to 125 s each on 16 vCPUs (AMD EPYC, Intel Xeon).", "optB88-vdW single point on a slab in our DFT code, with a search for lower electronic states, 2 runs (85 to 94 atoms): 37 to 1,450 s each on 16 vCPUs (Intel Xeon).", "RPBE single point on a slab in our DFT code, with a search for lower electronic states, 2 runs (85 to 94 atoms): 60 to 804 s each on 16 vCPUs (Intel Xeon).", "rev-vdW-DF2 force constants of an adsorbate by finite differences in our DFT code, 2 runs (94 atoms): 1,212 to 1,503 s each on 16 vCPUs (Intel Xeon)."]}